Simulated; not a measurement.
{"formula": "Fe2Rh5Pd", "space_group": "I4/mmm", "property": "optical response and colour of a metal", "method": {"name": "r²SCAN", "program": "dft", "known_error": "In our tests on 21 metals, its reflectance near 633 nm missed the measured one by 4 percentage points in the median, but by 19 to 28 in copper, TiN and AuAl₂, and in an earlier test by 38 in VN."}, "notes": ["The spectrum is that of independent particles, without local fields or spin–orbit coupling. The free electrons' damping isn't calculated, but taken as 0.1 eV. The transitions between bands are smeared by 0.1 eV, and their lifetimes, which would smooth peaks and dips, are left out.", "A reflectance is a flat surface's at normal incidence, and the colour is that of its mirror reflection in daylight. They and ε are means over polarisations. The film is free-standing and has that mean ε, and the sunlight is AM1.5G. The sphere is far smaller than the wavelength, and a value for a range is a mean over photon energy.", "These are the figures of the magnetic order that is given, and can change much with that order. The plasma energy and colour can be far off if the moments are false.", "The lowest plasmon is taken as the first energy at which ε₁ rises through zero with an ε₂ under 2, or under 5 if that zero is sharp. The strongest peak of energy loss can lie far higher. Over 8 eV ε₁ often grazes zero, so the plasmon can be many eV wide, and another zero could have counted. Its energy hasn't been tested against measurement.", "The remaining notes are on the crystal's structure and ground state.", "r²SCAN puts the magnetic metals Cr, Fe and Co too low in energy beside many of their compounds, so one that has been made can seem unstable, most of all where that element is among its competing phases.", "r²SCAN can give a metal moments that are too large, or that the real one lacks, and can choose the wrong order."], "values": {"unscreened_plasma_energy_of_free_electrons_eV": 5.62, "least_unscreened_plasma_energy_over_polarisations_eV": 5.44, "polarisation_of_plasmon_and_onset": "none, as they are those of the mean ε", "lowest_plasmon_eV": 8.59, "interband_onset_eV": null, "reflectance_percent": {"450 nm": 73, "550 nm": 75, "633 nm": 74, "650 nm": 73}, "permittivity_at_633_nm": {"ε1": -21, "ε2": 42}, "interband_ε2": {"0.5 eV": 113, "0.75 eV": 77, "1 eV": 65, "1.25 eV": 56, "1.5 eV": 50, "2 eV": 40, "3 eV": 16, "5 eV": 5.5}, "plasmonic_quality_−ε1/ε2_at_633_nm": 0.5, "colour_CIELAB": {"L*": 89, "a*": -1, "b*": 2, "C*": 2}, "sunlight_absorbed_by_an_opaque_piece_percent": 26, "daylight_through_a_10_nm_film_percent": 10, "width_of_hyperbolic_range_eV": 0.0, "absorption_of_a_small_sphere_in_water_um2_per_um3": {"400 to 700 nm": 8.2, "700 to 1350 nm": 2.5}, "mean_interband_ε2_from_800_to_2500_nm": 68}, "structure": {"cell": {"a": 5.373, "c": 7.555}, "sites": [["Fe", "4c", 0, 0.5, 0], ["Rh", "2a", 0, 0, 0], ["Rh", "8f", 0.25, 0.25, 0.25], ["Pd", "2b", 0, 0, 0.5]], "relaxed_in": "r²SCAN", "starting_structure": "a calculated one from the Alexandria database"}, "ground_state": {"method": "r²SCAN", "program": "dft", "energy_above_hull_meV_per_atom": 41, "magnetic_order": "ferromagnetic"}, "notes_on_the_results": {"notes": ["The free electrons' plasma energy is 5.62 eV (5.7 across c and 5.4 along c). With the transitions between bands, the lowest plasmon lies at 8.59 eV, where the mean ε₁ rises through zero and ε₂, with the free electrons' part, is 1.7.", "The mean ε₂ of the transitions between bands is already over 1 at 0.3 eV, the lowest energy that is looked at, so no onset is given. A clear window, in which it stays under 1 just above the plasmon, is looked for only where the plasmon lies under 5 eV.", "The absorption of a small sphere of it in water has no strong, clear peak between 0.5 and 5 eV, but rises to 91 μm² per μm³ by 5 eV. The sphere's plasmon needs ε₁ near −3.5 and a small ε₂."]}, "run_times": {"this_property": ["r²SCAN single point with independent-particle optics (8 atoms, 1,024 k-points, 149 bands, k·p interpolation between the k-points, spin-polarised): 4.1 min on 4 vCPUs (AMD EPYC)."]}}